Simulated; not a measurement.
{"formula": "Ti4Pd3Al2", "space_group": "C2/m", "property": "magnetic ground state among collinear orders", "method": {"name": "r²SCAN", "program": "dft", "known_error": "On metals with no moment on V to Ni or in an f shell in our tests, it told rightly whether a magnet has a net moment or is an antiferromagnet in 4 of 7, gave moments to 7 of 18 that have no magnetic order, and made weak magnets' moments several times too large. Its competing phases and elements may have used any of our builds. Put on one zero, their energies agreed within 0.13 meV per atom in nine of ten, but about one magnetic run in fifty ended in another state."}, "notes": ["The moments are spins alone, and a site's is that within a sphere whose radius is about 0.4 of its atom's shortest bond.", "A label such as Ti1 counts that element's sites, in the structure's order.", "r²SCAN can give a metal moments that are too large, or that the real one lacks, and can choose the wrong order."], "caution": "Some of these results are doubtful; see the notes after them.", "values": {"magnetic_order": "antiferromagnetic", "kind_of_order_is_decided_in_this_method": true, "net_moment_μB_per_formula_unit": 0.0, "site_moments_μB": {"Ti1": [0.53, -0.53], "Ti2": [0.71, -0.71]}, "list_of_orders": [{"order": "the ground state's order (spins opposed in none of the Ti2–Ti2 pairs at 2.71 Å, none of the Ti1–Ti1 pairs at 2.79 Å and all of the Ti1–Ti2 pairs at 4.13 Å)", "energy_meV_per_magnetic_atom": -4.3}, {"order": "spins opposed in none of the Ti2–Ti2 pairs at 2.71 Å, all of the Ti1–Ti1 pairs at 2.79 Å and all of the Ti1–Ti2 pairs at 4.13 Å", "energy_meV_per_magnetic_atom": -3.1}, {"order": "spins opposed in none of the Ti2–Ti2 pairs at 2.71 Å, all of the Ti1–Ti1 pairs at 2.79 Å and none of the Ti1–Ti2 pairs at 4.13 Å", "energy_meV_per_magnetic_atom": -0.9}, {"order": "parallel spins", "energy_meV_per_magnetic_atom": 0}, {"order": "spins opposed in all of the Ti2–Ti2 pairs at 2.71 Å, all of the Ti1–Ti1 pairs at 2.79 Å and all of the Ti1–Ti2 pairs at 4.13 Å", "energy_meV_per_magnetic_atom": 10.7}]}, "structure": {"cell": {"a": 9.33, "b": 4.152, "c": 8.181, "beta": 118.49}, "sites": [["Ti", "4i", 0.013, 0, 0.3376], ["Ti", "4i", 0.3285, 0, 0.1168], ["Pd", "2a", 0, 0, 0], ["Pd", "4i", 0.3351, 0, 0.451], ["Al", "4i", 0.3283, 0, 0.7738]], "relaxed_in": "r²SCAN", "starting_structure": "a calculated one from the Alexandria database"}, "ground_state": {"method": "r²SCAN", "program": "dft", "energy_above_hull_meV_per_atom": 14}, "notes_on_the_results": {"notes": ["By their coarse meshes of k-points, the list's energies can be several meV off.", "Spins are parallel out to 3.56 Å, and opposed in all of the Ti1–Ti2 pairs at 4.12 Å and in none of the Ti1–Ti1 pairs at 4.15 Å.", "This is the lowest state found from 26 collinear starts. The list's distances and energies, per Ti, are from rougher runs with fewer k-points, on the structure relaxed from parallel spins. With the two compared states relaxed and with the full k-points, this state lies 5.6 meV per Ti below parallel spins. The list leaves out further states, from +11.3 up."]}}